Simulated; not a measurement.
{"formula": "Pd8Al2Si", "space_group": "C2/m", "property": "electric field gradients and quadrupole couplings", "method": {"name": "r²SCAN", "program": "our DFT code", "known_error": "In our tests on 74 crystals, 83 quadrupole couplings of various elements lay typically 10% from the measured ones, and within 25% four times in five, though small ones can be far off."}, "notes": ["The gradients are for atoms at rest. Vzz is the tensor's principal value of largest size. A coupling is the size of eQVzz/h, for the isotope's tabulated quadrupole moment Q (Stone, IAEA, INDC(NDS)-0833, 2021). A site's number counts its element's sites in the structure's order."], "caution": "Some of these results are doubtful; see the notes after them.", "values": {"sites": {"Pd1": {"Vzz_1e21_V_per_m2": -2.9, "asymmetry": 0.54, "isotope": "105Pd", "quadrupole_coupling_size_MHz": 46.2, "highest_NQR_line_MHz": 13.2}, "Pd2": {"Vzz_1e21_V_per_m2": -2.91, "asymmetry": 0.71, "isotope": "105Pd", "quadrupole_coupling_size_MHz": 46.5, "highest_NQR_line_MHz": 12.9}, "Pd3": {"Vzz_1e21_V_per_m2": 1.98, "asymmetry": 0.42, "isotope": "105Pd", "quadrupole_coupling_size_MHz": 31.5, "highest_NQR_line_MHz": 9.16}, "Pd4": {"Vzz_1e21_V_per_m2": 2.49, "asymmetry": 0.93, "isotope": "105Pd", "quadrupole_coupling_size_MHz": 39.8, "highest_NQR_line_MHz": 10.6}, "Al": {"Vzz_1e21_V_per_m2": 1.46, "asymmetry": 0.13, "Vzz_axis": "at 55° to its shortest bond (to Pd)", "isotope": "27Al", "quadrupole_coupling_size_MHz": 5.16, "highest_NQR_line_MHz": 1.54}, "Si": {"Vzz_1e21_V_per_m2": -1.13, "asymmetry": 0.55}}}, "structure": {"cell": {"a": 15.37, "b": 4.028, "c": 5.459, "beta": 105.79}, "sites": [["Pd", "4i", 0.099, 0, 0.4361], ["Pd", "4i", 0.1515, 0, 0.9685], ["Pd", "4i", 0.2851, 0, 0.6937], ["Pd", "4i", 0.4762, 0, 0.2344], ["Al", "4i", 0.3173, 0, 0.2756], ["Si", "2a", 0, 0, 0]], "relaxed_in": "r²SCAN", "starting_structure": "a calculated one from the Alexandria database"}, "ground_state": {"method": "r²SCAN", "program": "our DFT code", "energy_above_hull_meV_per_atom": 38, "magnetic_order": "none"}, "notes_on_the_results": {"notes": ["By Löwdin's projections, Al's p orbital along the axis of Vzz holds 0.68 electrons, and the two across it 0.73 each on average. These counts move charge from anions to cations, so they compare only between sites with like neighbours, and to about 0.03 electron. In our tests an imbalance of under 0.2 electron followed the gradient poorly.", "The gradient at Pd1, Pd2, Pd3 and Pd4 is what is left of large parts that cancel. In our repeats of gradients over 0.3 × 10²¹ V/m² that passed our other checks, our DFT code's and VASP's sizes differed by over a quarter at 3 of 36 sites of Pd and 12 of 55 of Pt.", "At Pd1, Pd2, Pd3, Pd4 and Si, a coarser mesh of k-points may change the gradient by up to a quarter, or by 0.04 × 10²¹ V/m² where it is small.", "Where the asymmetry is near 1, Vzz's sign and axis say little."]}, "run_times": {"this_property": ["Our DFT code, r²SCAN single point with electric field gradients, 2 runs (11 atoms): 12 s (576 k-points) and 27 s (1,296 k-points) on 16 vCPUs (AMD EPYC).", "Our DFT code, r²SCAN single point (11 atoms, 576 k-points): 19 s on 16 vCPUs (AMD EPYC).", "Together these used 15 vCPU-minutes."]}}